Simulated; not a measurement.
{"formula": "BaSr2Hf2O7", "space_group": "I4/mmm", "property": "orbital make-up of the electronic states", "method": {"name": "r²SCAN, with Löwdin's projections of the states", "program": "our DFT code", "known_error": "In our tests on 61 crystals, our DFT code and VASP agreed within 0.05 eV on a centre and 1 point on a share nine times in ten, but another choice of orbitals often changes a share by 10 to 60% of itself, and typically moves a centre by 0.1 eV, or by 0.3 for an early metal's d and 0.7 for a metal's p."}, "notes": ["Our DFT code projects the states on free atoms' orbitals, made orthogonal by Löwdin's method, and our own script averages over energy, so counts and shares are approximate.", "A shell's centre is the mean energy of the middle 80% of its filled states, over all its element's atoms, and its marks are the means around their 10% and 90% points. Its count includes its share of the bonds, so a formally empty shell has one too.", "What a shell has below the lowest energy that is counted, as in the 2s bands of N, O and F, is left out, so its count can be short.", "Energies are from the valence-band top, and states are counted down to −12 eV, or −17 for Ba 5p. A shell may have gaps between its marks, so its centre is a mean and needn't be a level. Weight in a distant band can pull a mark far out, and the centre too.", "The shares of the highest filled and the lowest empty state are means over any states that are degenerate with them. Those within 0.3 eV can differ, since a flatter band nearby can outweigh that state.", "The rest of the states lies in shells that aren't named, such as most elements' outer s, or in no orbital, as between the atoms. Most metals' empty p shells aren't projected on, so their neighbours' counts and shares take in part of that weight.", "The empty d shells of Ba and Sr are projected on for the shares, and not for the counts.", "The d shells of Ba and Sr are wide enough to take in part of the neighbours' states, so their weight in the filled states can be too high.", "These states are calculated without spin–orbit coupling, which would split Ba 5p and Hf 5d.", "The remaining notes are on the crystal's structure and ground state.", "The gap in r²SCAN is typically 20 to 30% too narrow, by our tests."], "structure": {"cell": {"a": 4.137, "c": 21.031}, "sites": [["Ba", "2a", 0, 0, 0], ["Sr", "4e", 0, 0, 0.1869], ["Hf", "4e", 0, 0, 0.3986], ["O", "2b", 0, 0, 0.5], ["O", "4e", 0, 0, 0.301], ["O", "8g", 0, 0.5, 0.1008]], "relaxed_in": "r²SCAN", "starting_structure": "a calculated one, made by putting other elements into a structure from the Materials Project or the Crystallography Open Database and relaxing it with the learned potential PET-OMat"}, "values": {"filled_shells": {"Ba 5p": {"electrons_per_atom": 5.9, "centre_eV": -10.7, "lower_mark_eV": -10.9, "upper_mark_eV": -9.6}, "Hf 5d": {"electrons_per_atom": 1.8, "centre_eV": -2.81, "lower_mark_eV": -4.0, "upper_mark_eV": -1.5}, "O 2p": {"electrons_per_atom": 5.1, "centre_eV": -1.67, "lower_mark_eV": -3.4, "upper_mark_eV": -0.4}}, "shares_within_0.3_eV_of_the_valence_band_top_percent": {"O 2p": 95, "Sr 4d": 2, "Ba 5d": 1, "the rest": 2}, "shares_within_0.3_eV_of_the_conduction_band_bottom_percent": {"Hf 5d": 84, "Sr 4d": 7, "Ba 5d": 6, "O 2p": 2, "the rest": 1}, "shares_of_the_highest_filled_state_percent": {"O 2p": 98, "the rest": 1}, "shares_of_the_lowest_empty_state_percent": {"Hf 5d": 84, "Ba 5d": 8, "Sr 4d": 8}}, "ground_state": {"method": "r²SCAN", "program": "our DFT code", "energy_above_hull_meV_per_atom": 12, "magnetic_order": "none"}, "notes_on_the_results": {"notes": ["The highest energy at which Ba 5p holds most of the states is −10.48 eV, and the next band begins 0.75 eV above that."]}, "run_times": {"this_property": ["Our DFT code, r²SCAN single point with density of states, 2 runs (12 atoms, 6×6×6 k-mesh, 14×14×14 k-mesh for the density of states): 19 to 23 s each on 16 vCPUs (AMD EPYC).", "Of these, the runs added for the analysis of the shells (methods run: r²SCAN) used 6.1 vCPU-minutes.", "Of these, the runs added for the analysis of the band edges (methods run: r²SCAN) used 5.1 vCPU-minutes.", "A calculation may also rest on runs that weren't added for it."]}}